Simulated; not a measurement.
{"property": "binding of a point defect to a dislocation", "host": "BAs", "host_structure": "zinc-blende", "dislocation": "30° Shockley partial", "burgers_vector": "1/6⟨112⟩, 1.95 Å long", "line": "⟨110⟩", "glide_plane": "{111}", "core": "B core", "form": "glide set, with its core atoms paired along the line", "defect": "Zn in place of B", "series": ["Substitutes for B, and its vacancy, at the 30° Shockley partial (B core) in BAs, by defect", "Zn in place of B at the dislocations of BAs, by dislocation"], "definition": "The defect's energy in the perfect crystal less that at its best place found at the core, each over the same cell without it, so that a positive value means attraction. The defect is defined by the atoms added and removed, and may take any shape. The main value has the Fermi level at the middle of each method's own gap, and on each side the charge that HSE06 makes stable there, among those found. The cores' own bands keep their filling.", "cell": "A periodic cell of 576 atoms, 13.5 Å long along the line, has two straight dislocations of opposite sign, joined by a ribbon of intrinsic stacking fault. Each lies 16 Å from the nearest other, and the cell was strained to cancel its mean stress, except along the line. The two cores are chemically unlike, and can carry opposite charges, which shifts each one's electrostatic potential. One dislocation takes the defect.", "method": "Plane-wave PAW DFT in our DFT code, at 0 K, with no vibrations or spin–orbit coupling. Every run has a cutoff of 330 eV (the middle of its fade, and below the program's default for many elements), with our DFT code's larger frozen core for As, and Gaussian smearing of 0.01 eV. r²SCAN relaxed the structures, at its own lattice. The values in HSE06 and a dielectric-dependent r²SCAN hybrid (10.7% exact exchange, which is 1/ε∞ in r²SCAN) are single points on those. Each supercell's energy follows our DFT code's search for lower electronic states, magnetic ones included. The reference is a perfect supercell of 576 atoms with the same length along the line. Forces are under 0.02 eV/Å, at the k-point (¼, ¼, ¼). Charged cells have Kumagai and Oba's correction, with r²SCAN's static permittivity (a mean of 9.4), and the two cells are aligned by the potential at the atoms farthest from the cores. A charge counts only where our own test finds its carriers bound to the defect, and not spread through the cell or along a core. A carrier that only a hybrid's own relaxation would trap is missed.", "search": "At the core the learned potential PET-MAD made 62 relaxations, from unlike sites and from random leaps. At each charge of the main search another learned potential relaxed 41 starts. DFT relaxed 21 structures: the lowest of those and some sites picked for their strain or bonding, and at other charges its own lowest and some with a bond opened. The perfect crystal was searched likewise, with 3 in DFT.", "known_errors": "This kind of calculation missed its small check against measurements. In Si, r²SCAN binds neutral O 44% and neutral B 90% more strongly than measured, and neutral Au 53% more weakly, though measurements average over sites. A weaker check of sites, mostly against images of nitride alloys, passed with 9 of 10: in eight cases in GaN, AlN and diamond (four from one experiment) r²SCAN puts the solute on the observed side of the core, as its size alone would, and in GaN it picks the dislocation that gathers more Al, but not the one that gathers more Mg. Binding energies in other hosts, and the charge levels, are unchecked. In 15 repeats, a cell with 1.8 times the atoms changed r²SCAN's binding by 0.025 eV (3%) on average, and by up to 0.08 eV (20%) for a charged dopant in GaAs. In 5, a longer line changed it by 0.016 eV (1%) on average. In 29 random cases, two searches from different seeds, one twice as wide and neither with exchanges of atoms, gave main values within 0.05 eV in 25. For a vacancy and an interstitial in SiC they differed by 0.6 and 0.7 eV (19 and 66%). In 6 cases the energy at some charge differed by over 0.1 eV, so the other charges and the levels are less sure. On 67 bindings in 14 semiconductors, r²SCAN in VASP differed by 0.024 eV (2%) on average, and at most by 0.18 eV (43%), for Cu in InP. That leaves out five in which VASP ended in another spin state, and those in which it gave no value. In 58 tests of r²SCAN, PBEsol and RPBE on small cells, these settings gave forces within 0.5% of those at 600 eV with the default cores.", "doubts": ["A charged defect's binding here includes the electrostatic potential of a charged line, which depends on the distance to the other core, and in a real crystal on its screening.", "Some of these results are doubtful; see the notes after them."], "charge": {"at_the_core": -1, "in_the_perfect_crystal": -1}, "binding_energy_eV": {"r²SCAN": 0.64, "HSE06": 0.68, "dielectric-dependent r²SCAN hybrid": 0.65}, "agreement": "All find attraction. They span 0.04 eV, or 6% of their mean size.", "by_charge": {"+3": {"r²SCAN at the core": "4 As at 2.31–2.34 Å, 0.0 μB, but not stable while the clean core is neutral, so the core itself may hold these carriers", "r²SCAN in the perfect crystal": "not calculated"}, "+2": {"r²SCAN at the core": "leaves holes in a band", "r²SCAN in the perfect crystal": "not calculated"}, "+1": {"r²SCAN at the core": "4 As at 2.30–2.36 Å, 0.0 μB, but not stable while the clean core is neutral, so the core itself may hold these carriers", "r²SCAN in the perfect crystal": "leaves holes in a band"}, "0": {"r²SCAN at the core": "4 As at 2.30–2.34 Å, 1.0 μB", "r²SCAN in the perfect crystal": "leaves holes in a band"}, "−1": {"r²SCAN at the core": "4 As at 2.30–2.32 Å, 0.0 μB", "r²SCAN in the perfect crystal": "4 As at 2.26–2.27 Å, 0.0 μB", "binding_eV": {"r²SCAN": 0.64, "HSE06": 0.68}}}, "charge_levels": {"about": "Transitions between the charges that count, in eV above the perfect crystal's valence edge, so with no shallow, hydrogen-like ones. HSE06 has only the charges that r²SCAN makes stable, or nearly so, in or near its gap, at the core or in the crystal. The core's are given only within the window in which the clean core stays neutral, as judged by the clean array's bands and by opening a bond to trap two carriers.", "r²SCAN": {"crystal's_gap": 1.4, "in_the_perfect_crystal": "none found", "window": [0.11, 0.7], "at_the_core": {"0/−1": 0.35}, "binding_eV_with_the_Fermi_level_at_the_window's_ends": [0.88, 0.64]}, "HSE06": {"crystal's_gap": 1.84, "in_the_perfect_crystal": "none found", "window": [0.12, 1.16], "at_the_core": {"0/−1": 0.5}, "binding_eV_with_the_Fermi_level_at_the_window's_ends": [1.06, 0.68]}}, "by_place": {"about": "r²SCAN's binding at each unlike place that it relaxed, with the charge −1 there and in the perfect crystal.", "columns": ["x from the core's middle (Å)", "y", "the clean site's volume (% over the crystal's)", "nearest atoms", "binding (eV)"], "rows": [[1.6, -2.5, 6.6, "4 As at 2.30–2.32 Å", 0.64], [1.6, -2.5, 5.1, "4 As at 2.29–2.32 Å", 0.54], [-1.4, -2.4, 4.7, "4 As at 2.27–2.32 Å", 0.43], [-8.7, 8.5, 0.0, "4 As at 2.26–2.27 Å", 0.02, "between the dislocations"], [0.1, 0.4, -8.0, "1 B + 3 As at 2.10–2.35 Å", -0.22]]}, "structures_in_r²SCAN": {"about": "Of the main states. Atoms are given in Å from the guest, with z along the line, and at the core y normal to {111}. The crystal's nearest neighbours are 2.07 Å apart. A Löwdin charge depends on its basis, and suits only a comparison of the two places.", "clean_core": {"period_ang": 6.77, "in_6.77_ang_of_line": {"rings_of_3_4_5_or_7_atoms": {"5": 3}, "atoms_without_their_four_usual_neighbours": {"B bonded to 3 As and 1 B": 2}}, "shortest_and_longest_bonds_ang": {"B–As": [2.0, 2.19], "B–B": [1.82, 1.82]}, "least_and_greatest_bond_angle_deg": [87, 130]}, "at_the_core": {"ang_from_the_core's_middle": 2.9, "side": "away from the extra half-plane (stretched)", "clean_site's_Voronoi_volume_percent_over_the_crystal's": 6.6, "clean_site's_neighbours": {"As": 4}, "electron's_potential_energy_at_the_clean_site_over_the_far_atoms'_eV": -0.07, "nearest_atoms": "4 As at 2.30–2.32 Å", "ang_off_its_site": 0.07, "host_atoms_that_moved_over_0.3_bonds": 0, "Lowdin_charge_e": 1.28, "moment_added_to_the_cell_muB": 0.0, "charge_correction_eV": 0.1, "atoms": ["Zn 0.00 0.00 0.00", "As 1.13 -0.82 -1.82", "As 0.24 2.24 0.48", "As 1.17 -0.80 1.82", "As -2.16 -0.71 -0.43", "B 1.22 2.79 -1.30", "B -3.07 0.00 1.23", "B 0.13 -0.03 3.41", "B 0.12 -0.05 -3.43", "B -2.01 -2.79 -0.32", "B 1.06 -2.85 1.65", "B 3.08 -0.09 -1.64", "B 1.05 -2.87 -1.81", "B 3.12 -0.09 1.81", "B -1.47 3.00 1.43", "As -1.92 -0.67 3.01", "As 0.35 2.03 -3.09"]}, "in_the_perfect_crystal": {"nearest_atoms": "4 As at 2.26–2.27 Å", "ang_off_its_site": 0.0, "host_atoms_that_moved_over_0.3_bonds": 0, "Lowdin_charge_e": 1.3, "moment_added_to_the_cell_muB": 0.0, "charge_correction_eV": 0.1, "atoms": ["Zn 0.00 0.00 0.00", "As 1.07 -0.76 1.84", "As 1.07 -0.76 -1.84", "As 0.00 2.27 0.00", "As -2.14 -0.76 0.00", "B 0.02 -0.02 -3.43", "B 0.02 -0.01 3.43", "B -2.99 -0.01 -1.71", "B -2.99 -0.01 1.71", "B -0.98 2.82 -1.71", "B -0.98 2.82 1.71", "B 1.97 2.82 0.00", "B -2.00 -2.80 0.00", "B 2.98 -0.01 -1.73", "B 2.98 -0.01 1.73", "B 1.01 -2.80 -1.73", "B 1.01 -2.80 1.73"]}}, "notes_on_the_results": {"doubts": ["In r²SCAN the clean cell would itself take up charge at that Fermi level, so the neutral line isn't the true reference there."]}, "run_times": ["r²SCAN relaxation of the host alone in the dipole's cell, with a search for lower electronic states, in our DFT code (576 atoms): 33 s on one H100.", "a search of a defect's sites and shapes, with the learned potential PET-MAD, 2 runs (576 atoms): 215 to 308 s each on 16 vCPUs (AMD EPYC, Intel Xeon).", "r²SCAN relaxation of the defect in the dipole's cell, with a search for lower electronic states, in our DFT code, 21 runs (576 atoms): 21 to 78 s each on one H100.", "relaxations with a learned potential, and not DFT, 8 runs (576 atoms): 4 to 9 s each on one shared H100.", "HSE06 single point of the defect in the dipole's cell, with a search for lower electronic states, in our DFT code, 4 runs (576 atoms): 38 to 42 s each on one H100.", "HSE06 single point of the host alone in the dipole's cell, with a search for lower electronic states, in our DFT code (576 atoms): 39 s on one H100.", "r²SCAN relaxation of carriers that the clean core traps, in the dipole's cell, with a search for lower electronic states, in our DFT code, 2 runs (576 atoms): 32 to 42 s each on one H100.", "dielectric-dependent r²SCAN hybrid single point of the defect in the dipole's cell, with a search for lower electronic states, in our DFT code (576 atoms): 47 s on one H100.", "dielectric-dependent r²SCAN hybrid single point of the host alone in the dipole's cell, with a search for lower electronic states, in our DFT code (576 atoms): 48 s on one H100.", "r²SCAN relaxation of the host alone in the perfect supercell, with a search for lower electronic states, in our DFT code (576 atoms): 20 s on one H100.", "r²SCAN relaxation of the defect in the perfect supercell, with a search for lower electronic states, in our DFT code, 3 runs (576 atoms): 20 to 38 s each on one H100.", "HSE06 single point of the defect in the perfect supercell, with a search for lower electronic states, in our DFT code (576 atoms): 42 s on one H100.", "HSE06 single point of the host alone in the perfect supercell, with a search for lower electronic states, in our DFT code (576 atoms): 38 s on one H100.", "dielectric-dependent r²SCAN hybrid single point of the defect in the perfect supercell, with a search for lower electronic states, in our DFT code (576 atoms): 49 s on one H100.", "dielectric-dependent r²SCAN hybrid single point of the host alone in the perfect supercell, with a search for lower electronic states, in our DFT code (576 atoms): 47 s on one H100."]}